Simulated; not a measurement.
{"formula": "ScNbSi2O8", "space_group": "I-4m2", "property": "Seebeck coefficient against doping and temperature", "of": {"carriers": "electrons"}, "method": {"name": "Boltzmann equation at a constant relaxation time, on HSE06's bands with spin–orbit coupling, as our own script fitted them to its levels and r²SCAN's", "program": "The DFT code and BoltzTraP2 26.3.1", "known_error": "In our only tests with gaps over 1 eV in r²SCAN, on three oxides and TiCoSb, whose gaps reach 2.2 eV, it fell short of all 14 measured coefficients, typically by a third."}, "notes": ["BoltzTraP2 interpolated the bands from 145 k-points that symmetry leaves distinct, and misses further points near the edges by about 1 meV.", "Each mass is that of one parabolic band with as many electrons and the same conductivity or Seebeck coefficient.", "The values without an axis are for grains of all orientations side by side.", "While one sign of carrier conducts, the coefficient depends on how the relaxation time changes with energy, and not on its length. The second set of values has scattering in proportion to the density of states, which in doped crystals missed measurements by more, nearly always falling short, and sometimes had the wrong sign.", "Doping only moves the Fermi level in the static crystal's bands, which is crude at 10²¹ per cm³. Phonon drag and polarons are left out, and whether the crystal can be so doped or so heated isn't calculated.", "The remaining notes are on the crystal's structure and ground state.", "In a wide-gap oxide of Ti, V, Nb, Ta, Mo or W, the gap in r²SCAN is typically 0 to 15% below the measured edge of absorption, by our tests."], "caution": "Some of these results are doubtful; see the notes after them.", "structure": {"cell": {"a": 6.491, "c": 5.913}, "sites": [["Sc", "2a", 0, 0, 0], ["Nb", "2c", 0, 0.5, 0.25], ["Si", "2b", 0, 0, 0.5], ["Si", "2d", 0, 0.5, 0.75], ["O", "8i", 0.1924, 0, 0.6754], ["O", "8i", 0.3184, 0, 0.0621]], "relaxed_in": "r²SCAN", "starting_structure": "a calculated one from the Alexandria database"}, "values": {"net_doping_per_cm3": [1e+18, 1e+19, 1e+20, 1e+21], "seebeck_coefficient_microvolt_per_K": {"300 K": [-691, -493, -297, -125], "600 K": [-773, -575, -377, -185], "900 K": [-806, -608, -410, -212]}, "seebeck_coefficient_with_scattering_by_density_of_states_microvolt_per_K": {"300 K": [-629, -431, -237, -74], "600 K": [-725, -527, -330, -148], "900 K": [-782, -584, -386, -197]}, "seebeck_coefficient_by_axis_microvolt_per_K": {"a": {"300 K": [-693, -495, -299, -126], "600 K": [-774, -576, -378, -186], "900 K": [-807, -609, -410, -213]}, "c": {"300 K": [-682, -484, -288, -118], "600 K": [-768, -570, -372, -182], "900 K": [-802, -604, -406, -209]}}, "conductivity_over_relaxation_time_1e18_per_ohm_m_s": {"300 K": [0.012, 0.12, 1.2, 11], "600 K": [0.0097, 0.097, 0.96, 8.9], "900 K": [0.008, 0.08, 0.8, 7.5]}, "conductivity_over_relaxation_time_by_axis_1e18_per_ohm_m_s": {"a": {"300 K": [0.015, 0.15, 1.5, 14], "600 K": [0.012, 0.12, 1.2, 11], "900 K": [0.01, 0.1, 1.0, 9.5]}, "c": {"300 K": [0.0062, 0.062, 0.61, 5.1], "600 K": [0.0047, 0.047, 0.46, 4.2], "900 K": [0.0038, 0.038, 0.38, 3.5]}}, "fermi_level_above_the_conduction_band_bottom_eV": {"300 K": [-0.14, -0.08, -0.02, 0.06], "600 K": [-0.35, -0.23, -0.11, 0.03], "900 K": [-0.57, -0.39, -0.21, -0.02]}, "conductivity_mass_in_electron_masses": {"300 K": [2.3, 2.3, 2.4, 2.6], "600 K": [2.9, 2.9, 2.9, 3.2], "900 K": [3.5, 3.5, 3.5, 3.8]}, "seebeck_mass_in_electron_masses": {"300 K": [4.6, 4.6, 4.6, 4.8], "600 K": [4.4, 4.4, 4.4, 4.2], "900 K": [3.8, 3.8, 3.7, 3.6]}, "highest_power_factor_over_relaxation_time_1e10_W_per_m_K2_s": {"300 K": 17, "600 K": 30, "900 K": 34}, "doping_at_that_power_factor_per_cm3": {"300 K": 7e+20, "600 K": 1e+21, "900 K": 1e+21}, "seebeck_coefficient_at_that_power_factor_microvolt_per_K": {"300 K": -147, "600 K": -185, "900 K": -212}, "gap_of_these_bands_eV": 4.49}, "ground_state": {"method": "r²SCAN", "program": "dft", "energy_above_hull_meV_per_atom": 44, "magnetic_order": "none"}, "notes_on_the_results": {"notes": ["The bands are r²SCAN's, corrected by a fit to HSE06's own levels at 57 k-points. Near the edges the fit misses a point that is left out of it by about 2 meV, on average.", "The bands have a gap of 4.49 eV, against a gap of 3.35 eV in r²SCAN with spin–orbit coupling.", "Within 0.3 eV of their bottom, the conduction bands have minima at the zone-boundary point k = (0.5, 0.5, 0) (2 valleys). Here k is in the reciprocal axes of the conventional cell. Valleys with a barrier of under 15 meV between them count as one.", "The highest power factor is sought among the dopings of 10¹⁷ to 10²¹ per cm³ that give the coefficient the carriers' own sign, and leave the Fermi level within 0.5 eV of the gap. At 600 and 900 K it is still rising at one of those limits."]}, "run_times": {"this_property": ["r²SCAN+SOC single point with band energies, 2 runs (12 atoms, 72 k-points): 20 s (bands at 40 k-points) and 22 s (bands at 140 k-points) on 16 vCPUs (Intel Xeon).", "r²SCAN+SOC single point with band energies, 2 runs (12 atoms, 72 k-points): 26 s (bands at 11 k-points) and 34 s (bands at 9 k-points) on 4 vCPUs (Intel Xeon).", "Gaussian-process model of a hybrid's correction to the bands, 3 runs: 1 to 2 s each on 4 vCPUs (AMD EPYC), summing to 5 s.", "HSE06+SOC single point with band energies, 2 runs (12 atoms, 32 k-points, light settings): 78 s (bands at 20 k-points) and 3.0 min (bands at 28 k-points) on 16 vCPUs (Intel Xeon).", "BoltzTraP2, band interpolation and Boltzmann transport (12 atoms, 20 bands, 145 irreducible k-points): 9 s on 4 vCPUs (AMD EPYC).", "BoltzTraP2, band interpolation and search for valleys (12 atoms, 20 bands, 145 irreducible k-points): 3 s on 4 vCPUs (AMD EPYC).", "Together these used 85 vCPU-minutes."]}}